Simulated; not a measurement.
{"property": "core-level binding energies and their shifts (XPS)", "surface": "amorphous InGaZnO₄ with 6.9 OH per nm²", "species": "What this step leaves on the surface.", "step": "First ligand exchange, on amorphous InGaZnO₄ with 6.9 OH per nm²: Hf(NMe₂)₄ binds at O–H and loses NMe₂ as HNMe₂", "equation": "O–H* + Hf(NMe₂)₄ → O–Hf(NMe₂)₃* + HNMe₂", "notation": "A star marks what is bound to the surface. NMe₂ is dimethylamido.", "molecules": ["Hf(NMe₂)₄, tetrakis(dimethylamido)hafnium (TDMAH)", "HNMe₂, dimethylamine"], "structure_from": "r²SCAN+rVV10 in our DFT code relaxed it, after a search with a learned potential. Nothing here shows that the step occurs, and the product may have lower forms.", "series": ["Core levels after a step on several surfaces: Hf(NMe₂)₄ binds at X–H and loses NMe₂ as HNMe₂, changing the surface", "Core levels after a step on amorphous InGaZnO₄ with 6.9 OH per nm²: M(NMe₂)₄ binds at O–H and loses NMe₂ as HNMe₂, changing the central atom M", "Core levels after a step on amorphous InGaZnO₄ with 6.9 OH per nm²: HfL₄ binds at O–H and loses L as HL, changing the ligand L"], "slab": "The slab was cut from a glass that the learned potential PET-MAD-S 1.6 quenched from the melt, and that r²SCAN+rVV10 relaxed to zero stress. Its lower part is held, and carries three split water molecules. That potential placed the water, and annealed the slab, and r²SCAN+rVV10 then chose among several forms. Here its cell has 55 O, 12 Zn, 12 In, 12 Ga, 31 H, Hf, 6 C and 3 N in all, on 1.16 nm², which makes 0.86 of the added species per nm². This is one patch of 1.2 nm² of one glass, whose sites differ from each other and from other patches'. The clean face is metastable, as a rearranged form of a slab of 105 atoms lies about 0.4 eV lower in r²SCAN+rVV10.", "definition": "A binding energy is the energy that takes one electron out of that atom's core shell, with the other electrons relaxed and the nuclei held, as in the main line of an X-ray photoelectron spectrum (XPS). It counts from the clean face's vacuum level, with the substrate's own lines held where they are on the clean face, as spectra are aligned in practice. A measured spectrum counts from the sample's Fermi level, and so lies several eV lower, so it's the distances between the lines here, the substrate's included, that compare with one. A shift is this line less the other, so that a positive one is a higher binding energy. Its initial-state part is the change in the depth of the shell's Kohn–Sham level without a hole, and its final-state part is the rest, which is negative where the hole is better screened. Satellites, multiplets and vibrations are left out.", "method": "Plane-wave PAW DFT in VASP 6.6.1, in r²SCAN, HSE06 and PBEsol, all on that one structure, with a cutoff of 450 eV, real-space projectors, Gaussian smearing of 0.05 eV, the Γ point, and the Coulomb kernel cut off across the vacuum. The PAW files are O, Zn, In_d, Ga_d, H, Hf_sv_GW, C and N_GW. Each energy is the difference of two self-consistent total energies, with and without the hole (ΔSCF). The hole is spherical and has no spin, and the rest of the core is frozen. The runs have no spin. The electron leaves the slab. Our own classical correction turns the thin slab, with a hole in every cell, into a thick solid with one hole. It treats the hole as a charge in a layered dielectric (after Komsa and Pasquarello, Phys. Rev. Lett. 110, 095505, 2013), whose permittivity is the slab's own answer to a field in r²SCAN. With a hole the bands' fillings are held, with few or no empty bands, so VASP's warnings of too few bands and of their order are expected. The energy is minimised until a step gains under 3 meV, or for at most 16 steps (twice, if those still gain over 30), in PBEsol from the ground state's orbitals, and then in each other functional from the last one's. That aims at the state which grows out of the ground state, though where the hole pulls an empty level down, electrons can drift into it. Charges are Bader's, from critic2, and count the hole's own. They're only a rough guide to a shift, since a hole makes its atom's basin swell, and the border between two atoms of one element moves easily. So a species' gain of Bader electrons overstates what the hole draws from the slab, most of all where its atom is bonded to the surface. A bond here is a distance within about 0.4 Å of the sum of two covalent radii.", "scale": "The calculation gives only differences, so each functional is made to match one measured line of each element, which no shift depends on: Hf 4f7/2 at 14.2 eV from the Fermi level in hafnium (as given by the X-Ray Data Booklet), with HSE06 made to match r²SCAN on HfCl4 gas instead; N 1s at 405.52 eV in NH3 gas (as given by Jana and Herbert, 2023); C 1s at 290.84 eV in CH4 gas (as given by Wang and Chong, 2025); O 1s at 539.9 eV in H2O gas (as given by Ozaki et al., 2016); Ga 2p3/2 at 1116.4 eV from the Fermi level in gallium (as given by the X-Ray Data Booklet), with HSE06 made to match r²SCAN on GaMe3 gas instead; In 3d5/2 at 443.9 eV from the Fermi level in indium (as given by the X-Ray Data Booklet), with HSE06 made to match r²SCAN on InMe3 gas instead; Zn 2p3/2 at 1021.8 eV from the Fermi level in zinc (as given by the X-Ray Data Booklet), with HSE06 made to match r²SCAN on ZnMe2 gas instead. ", "known_errors": "Our lab check was on OH, water and small molecules on oxides, half of them on TiO₂. r²SCAN missed 14 measured shifts between two lines of one element in one sample by 0.30 eV on average, or 11% of their mean size (HSE06 by 0.31 eV and PBEsol by 0.29 eV), and by 1.1 at most, and had the right sign in 14 of the 14 of 0.2 eV or more. It missed 4 distances between lines of unlike elements by 0.34 eV on average, or 0.16% (HSE06 by 0.26 eV and PBEsol by 0.53 eV), and by 0.5 at most. That met our own marks. It had no case like this one, with such a species on this sort of substrate, so these values' errors may be larger. A transition metal's own line in a compound is less sure: r²SCAN missed 6 measured shifts of Ti, Cr, Fe and Co between gases by 0.45 eV on average, or 18% (HSE06 by 0.30 eV). The scale of Hf, Ga, In and Zn is set in a metallic crystal, and carries over to other materials less well. On such scales r²SCAN's binding energies of gases were off from measurements by -0.1 to +0.1 eV for Sn, -1.2 to -0.3 eV for Ti, -1.1 to -0.3 eV for Cr, +0.3 to +0.4 eV for Fe and +0.2 to +0.9 eV for Co (at most 0.3%), and no other element was tested. A distance between such a line and another element's has that error too, and shifts between like compounds should be surer. On the molecules by which we chose the PAW files, r²SCAN's shifts differed on average from those of all-electron PySCF, whose whole core relaxes, by 0.04 eV for Hf (2%; 3 molecules; 0.25 eV in the final-state part alone), 0.04 eV for N (1%; 8 molecules; 0.02 eV in the final-state part alone), 0.05 eV for C (1%; 10 molecules; 0.03 eV in the final-state part alone), 0.03 eV for O (2%; 8 molecules; 0.05 eV in the final-state part alone), 0.04 eV for Ga (2%; 4 molecules; 0.29 eV in the final-state part alone), 0.04 eV for In (2%; 3 molecules; 0.08 eV in the final-state part alone) and 0.14 eV for Zn (6%; 3 molecules; 0.29 eV in the final-state part alone). In tests on a few insulators and semiconductors, a line moved by 0.03 eV on average and 0.16 at most with the holes twice as far apart, at the same coverage (21 holes, in PBEsol); by 0.03 eV on average and 0.10 at most with a thicker slab (9 holes, in PBEsol); by 0.01 eV on average and 0.08 at most with a finer k-mesh (15 holes, in PBEsol); by 0.03 eV on average and 0.13 at most with a cutoff of 600 eV and exact projectors (9 holes, in r²SCAN). Between our thin slabs of one compound, the distance of the substrate's own lines from each other varies by up to about 0.4 eV (0.7 in SrTiO₃). No shift of a surface species from a free molecule was checked against measurements, and such a one also has the error of the face's vacuum level. The lines are for this coverage, and include the field of the species in the other cells. In three PBEsol tests outside metals, a quarter of the coverage moved a line by 0.14 to 0.37 eV, or 14 to 27% of the species' change to the vacuum level. A line also depends on its structure: bonds 0.02 Å shorter moved one molecule's Hf 4f by 0.22 eV.", "substrate": {"about": "Its own lines are of a hole on one atom near the clean slab's middle, which is only 5 Å under its outermost atoms, moved by their initial-state shifts to the mean of that element's atoms there.", "binding_energy_eV": {"In 3d5/2": {"r²SCAN": 448.97, "HSE06": 449.05, "PBEsol": 448.82}, "Ga 2p3/2": {"r²SCAN": 1121.72, "HSE06": 1121.84, "PBEsol": 1121.49}, "Zn 2p3/2": {"r²SCAN": 1025.85, "HSE06": 1025.97, "PBEsol": 1025.75}, "O 1s": {"r²SCAN": 534.55, "HSE06": 534.54, "PBEsol": 534.64}}, "standard_deviation_of_those_atoms'_levels_in_r²SCAN_eV": {"In": 0.35, "Ga": 0.36, "Zn": 0.21, "O": 0.43}, "electronic_permittivity_in_the_slab's_middle_in_r²SCAN": 4.0, "change_of_the_vacuum_level_from_the_clean_face's_in_r²SCAN_eV": -0.32}, "lines": [{"line": "Hf 4f7/2", "atom": "Hf1", "which_is": "Hf in C6H18HfN3, bonded to 3 N, and to 2 O of the surface", "atoms_like_it_with_itself": 1, "bond_lengths_ang": {"N": [2.05, 2.09, 2.28], "surface O": [1.91, 2.21]}, "height_over_the_clean_face's_outermost_heavy_atom_ang": 0.6, "binding_energy_eV": {"r²SCAN": 20.27, "HSE06": 20.29, "PBEsol": 19.93}, "shifts": [{"from": "free Hf(NMe2)4's Hf bonded to 4 N", "eV": {"r²SCAN": 0.07, "HSE06": 0.1, "PBEsol": 0.01}, "initial-state_part_in_r²SCAN_eV": 0.79, "final-state_part_in_r²SCAN_eV": -0.72}], "in_r²SCAN": {"bader_charge_without_and_with_the_hole_e": [2.44, 2.49], "species'_gain_of_bader_electrons_with_the_hole": 0.35, "correction_for_the_hole's_images_already_included_eV": 3.1}}, {"line": "N 1s", "atom": "N2", "which_is": "N in C6H18HfN3, bonded to 2 C and Hf, and to Ga of the surface", "atoms_like_it_with_itself": 1, "bond_lengths_ang": {"C": [1.47, 1.47], "Hf": [2.28], "surface Ga": [1.99]}, "height_over_the_clean_face's_outermost_heavy_atom_ang": 1.0, "binding_energy_eV": {"r²SCAN": 403.38, "HSE06": 403.51, "PBEsol": 403.51}, "shifts": [{"from": "free Hf(NMe2)4's N bonded to 2 C and Hf", "eV": {"r²SCAN": 0.43, "HSE06": 0.51, "PBEsol": 0.38}, "initial-state_part_in_r²SCAN_eV": 1.32, "final-state_part_in_r²SCAN_eV": -0.89}], "in_r²SCAN": {"bader_charge_without_and_with_the_hole_e": [-1.28, -1.21], "species'_gain_of_bader_electrons_with_the_hole": 0.26, "correction_for_the_hole's_images_already_included_eV": 3.09}}, {"line": "C 1s", "atom": "C3", "which_is": "C in C6H18HfN3, bonded to 3 H and N", "atoms_like_it_with_itself": 5, "bond_lengths_ang": {"H": [1.09, 1.1, 1.11], "N": [1.45]}, "height_over_the_clean_face's_outermost_heavy_atom_ang": 0.0, "binding_energy_eV": {"r²SCAN": 289.98, "HSE06": 290.06, "PBEsol": 289.89}, "shifts": [{"from": "free Hf(NMe2)4's C bonded to 3 H and N (the mean of 8 such atoms, at 290.92 eV in r²SCAN, which lie from 290.85 to 290.98)", "eV": {"r²SCAN": -0.93, "HSE06": -0.88, "PBEsol": -1.0}, "initial-state_part_in_r²SCAN_eV": 0.22, "final-state_part_in_r²SCAN_eV": -1.15}], "in_r²SCAN": {"bader_charge_without_and_with_the_hole_e": [0.39, -0.76], "species'_gain_of_bader_electrons_with_the_hole": 0.11, "range_of_the_like_atoms'_initial-state_shifts_from_this_one_eV": [-0.21, 0.16], "correction_for_the_hole's_images_already_included_eV": 2.98}}, {"line": "C 1s", "atom": "C4", "which_is": "C in C6H18HfN3, bonded to 3 H and N", "atoms_like_it_with_itself": 1, "bond_lengths_ang": {"H": [1.09, 1.1, 1.1], "N": [1.47]}, "height_over_the_clean_face's_outermost_heavy_atom_ang": 1.4, "binding_energy_eV": {"r²SCAN": 290.78, "HSE06": 290.87, "PBEsol": 290.67}, "shifts": [{"from": "free Hf(NMe2)4's C bonded to 3 H and N (the mean of 8 such atoms, at 290.92 eV in r²SCAN, which lie from 290.85 to 290.98)", "eV": {"r²SCAN": -0.14, "HSE06": -0.07, "PBEsol": -0.22}, "initial-state_part_in_r²SCAN_eV": 0.76, "final-state_part_in_r²SCAN_eV": -0.9}], "in_r²SCAN": {"bader_charge_without_and_with_the_hole_e": [0.31, -0.78], "species'_gain_of_bader_electrons_with_the_hole": 0.15, "correction_for_the_hole's_images_already_included_eV": 3.12}}, {"line": "N 1s", "atom": "N5", "which_is": "N in C6H18HfN3, bonded to 2 C and Hf", "atoms_like_it_with_itself": 2, "bond_lengths_ang": {"C": [1.44, 1.45], "Hf": [2.05]}, "height_over_the_clean_face's_outermost_heavy_atom_ang": 2.6, "binding_energy_eV": {"r²SCAN": 402.35, "HSE06": 402.42, "PBEsol": 402.52}, "shifts": [{"from": "free Hf(NMe2)4's N bonded to 2 C and Hf", "eV": {"r²SCAN": -0.61, "HSE06": -0.58, "PBEsol": -0.61}, "initial-state_part_in_r²SCAN_eV": 0.13, "final-state_part_in_r²SCAN_eV": -0.74}], "in_r²SCAN": {"bader_charge_without_and_with_the_hole_e": [-1.3, -1.21], "species'_gain_of_bader_electrons_with_the_hole": 0.18, "range_of_the_like_atoms'_initial-state_shifts_from_this_one_eV": [0.0, 0.11], "correction_for_the_hole's_images_already_included_eV": 3.29}}, {"line": "O 1s", "atom": "O6", "which_is": "surface O bonded to H and Ga, and to Hf of the species", "atoms_like_it_with_itself": 1, "bond_lengths_ang": {"H": [0.97], "Ga": [2.04], "species Hf": [2.21]}, "height_over_the_clean_face's_outermost_heavy_atom_ang": -1.0, "binding_energy_eV": {"r²SCAN": 536.18, "HSE06": 536.19, "PBEsol": 536.1}, "shifts": [{"from": "the substrate's own line", "eV": {"r²SCAN": 1.63, "HSE06": 1.66, "PBEsol": 1.46}, "initial-state_part_in_r²SCAN_eV": 0.52, "final-state_part_in_r²SCAN_eV": 1.11}], "in_r²SCAN": {"bader_charge_without_and_with_the_hole_e": [-1.37, -0.85], "correction_for_the_hole's_images_already_included_eV": 2.92}}, {"line": "Ga 2p3/2", "atom": "Ga7", "which_is": "surface Ga bonded to 4 O, and to N of the species", "atoms_like_it_with_itself": 1, "bond_lengths_ang": {"O": [1.86, 1.88, 1.99, 2.04], "species N": [1.99]}, "height_over_the_clean_face's_outermost_heavy_atom_ang": -1.0, "binding_energy_eV": {"r²SCAN": 1121.86, "HSE06": 1122.01, "PBEsol": 1121.64}, "shifts": [{"from": "the substrate's own line", "eV": {"r²SCAN": 0.14, "HSE06": 0.17, "PBEsol": 0.15}, "initial-state_part_in_r²SCAN_eV": -0.04, "final-state_part_in_r²SCAN_eV": 0.18}], "in_r²SCAN": {"bader_charge_without_and_with_the_hole_e": [1.87, 2.23], "correction_for_the_hole's_images_already_included_eV": 2.91}}, {"line": "O 1s", "atom": "O8", "which_is": "surface O bonded to Ga, and to Hf of the species", "atoms_like_it_with_itself": 1, "bond_lengths_ang": {"Ga": [1.81], "species Hf": [1.91]}, "height_over_the_clean_face's_outermost_heavy_atom_ang": -0.3, "binding_energy_eV": {"r²SCAN": 534.88, "HSE06": 534.88, "PBEsol": 534.94}, "shifts": [{"from": "the substrate's own line", "eV": {"r²SCAN": 0.33, "HSE06": 0.34, "PBEsol": 0.3}, "initial-state_part_in_r²SCAN_eV": -0.09, "final-state_part_in_r²SCAN_eV": 0.42}], "in_r²SCAN": {"bader_charge_without_and_with_the_hole_e": [-1.24, -0.73], "correction_for_the_hole's_images_already_included_eV": 2.96}}], "agreement_of_the_functionals": {"shifts_whose_sign_they_agree_on": 6, "shifts_whose_sign_they_disagree_on": 0, "other_shifts_within_0.1_eV_of_zero_in_one_or_more": 2, "their_mean_span": "0.10 eV, or 19% of the shifts' mean size"}, "clean_face's_top_atoms'_binding_energies_in_r²SCAN_eV": ["O bonded to H, Ga and In, 2.7 Å deep: 535.99", "O bonded to H, Ga and In, 0.3 Å deep: 537.20", "Ga bonded to 4 O, 2.0 Å deep: 1121.90", "Ga bonded to 4 O, 2.5 Å deep: 1122.23", "O bonded to H and Ga, 0.0 Å deep: 536.09", "O bonded to H and Ga, 0.4 Å deep: 536.46", "O bonded to H and 2 Zn, 1.8 Å deep: 536.45", "O bonded to H, In and Zn, 0.5 Å deep: 535.83", "Ga bonded to 5 O, 1.8 Å deep: 1122.26"], "structure": {"about": "In Å, with z along the outward normal. The atoms with lines are numbered, and the rest of the species and the slab's nearest atoms follow.", "cell_ang": [[10.829, 0.0, 0.0], [0.318, 10.751, 0.0], [0.0, 0.0, 26.0]], "atoms": ["Hf1 0.00 0.00 0.00", "N2 1.89 -1.23 0.34", "C3 -2.69 -1.52 -0.61", "C4 1.61 -2.60 0.79", "N5 0.07 0.68 1.93", "O6 0.39 -1.42 -1.64", "Ga7 2.42 -1.28 -1.58", "O8 0.48 1.58 -0.95", "C 2.87 -0.62 1.25", "H 2.51 -3.22 0.80", "H 1.21 -2.59 1.81", "H 0.88 -3.07 0.13", "H 2.48 -0.61 2.27", "H 3.09 0.41 0.95", "H 3.82 -1.17 1.23", "C -2.98 0.31 0.87", "N -2.06 -0.34 -0.06", "H -2.54 1.22 1.28", "H -3.26 -0.35 1.71", "H -3.92 0.59 0.36", "H -2.13 -1.87 -1.49", "H -2.77 -2.34 0.13", "H -3.71 -1.31 -0.93", "C -0.35 -0.16 3.02", "C 0.65 1.92 2.40", "H -0.82 -1.08 2.65", "H 0.48 -0.44 3.68", "H -1.10 0.34 3.66", "H 1.55 1.75 3.01", "H 0.92 2.56 1.56", "H -0.06 2.48 3.03", "H 0.00 -1.37 -2.53", "Ga 1.16 1.53 -2.63", "O 3.07 -2.78 -2.48", "O 2.46 0.22 -2.72", "H -2.35 -3.81 -1.27", "O 4.37 -1.01 -1.25", "H 8.15 0.78 -1.60", "H 3.13 2.28 -0.26", "H 6.65 -0.39 -2.99", "O 5.72 -3.46 -0.97", "O 6.11 -1.10 -3.41", "O -2.42 -4.56 -1.88", "O 3.91 2.34 -0.82", "Zn 4.32 0.72 -1.96", "Ga 5.01 -2.33 -2.43", "O 7.74 0.96 -2.47", "H 5.20 -3.44 -0.17", "O 1.86 3.10 -3.23", "O 0.04 0.78 -3.91", "O -1.72 -3.05 -4.45", "H 5.76 3.45 -0.61", "Ga -1.28 -4.46 -3.37", "Ga 2.40 -4.33 -3.12", "O 1.18 -1.95 -4.94"]}, "run_times": ["the ground state of a slab in VASP, in PBEsol and then r²SCAN and then HSE06, with its answer to a field (132 atoms): 2,122 s on 16 vCPUs (Intel Xeon).", "a core hole of a slab in VASP, in PBEsol and then r²SCAN and then HSE06, 8 runs (132 atoms): 1,254 to 2,087 s each on 16 vCPUs (AMD EPYC, Intel Xeon)."]}